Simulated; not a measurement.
{"formula": "XeF2", "space_group": "I4/mmm", "property": "Bader charges", "method": {"name": "r²SCAN+rVV10, with Bader's analysis of the density", "program": "our DFT code", "known_error": "In our tests on over 100 crystals, our DFT code's and VASP's mean charges of an element differed by 0.01 e in the median, and by about 0.3 e at most, in perchlorates, where our DFT code's match a calculation with all the electrons."}, "notes": ["A Bader charge is not an oxidation state: in a salt it's usually smaller, and in an alloy it also counts how the atoms share the space.", "Our own script averages the atoms' charges, and gives any maximum of the density on a bond between two like atoms of a non-metal or metalloid to those atoms.", "The values leave out spin–orbit coupling.", "The remaining notes are on the crystal's structure and ground state.", "In a crystal of molecules, the gap in r²SCAN+rVV10 was typically 35 to 45% narrower than by G₀W₀ in our tests.", "With spin–orbit coupling a gap in r²SCAN+rVV10 is usually too narrow, so it needn't be nearer the real one than the gap without."], "structure": {"cell": {"a": 4.147, "c": 7.029}, "sites": [["Xe", "2a", 0, 0, 0], ["F", "4e", 0, 0, 0.2865]], "relaxed_in": "r²SCAN+rVV10", "starting_structure": "a measured one from the Crystallography Open Database"}, "values": {"mean_charges_e": {"Xe": 1.24, "F": -0.62}, "mean_basin_volumes_Å3": {"Xe": 30.2, "F": 15.1}}, "ground_state": {"method": "r²SCAN+rVV10", "program": "our DFT code", "energy_above_hull_meV_per_atom": 0, "magnetic_order": "none"}, "notes_on_the_results": {"notes": ["The remaining notes are on the crystal's structure and ground state.", "Its volume ends 7% smaller than in the measured structure from which it began. The calculation leaves out thermal and zero-point expansion.", "An estimate puts this formula's other structure higher. It rests on a stored DFT result in our DFT code's r²SCAN, shifted by a fit to the scale of our DFT code's r²SCAN+rVV10. Only the shift depends on a structure that a learned potential relaxed."]}, "run_times": {"this_property": ["Our DFT code, r²SCAN+rVV10 single point with Bader charges (3 atoms, 600 k-points): 7 s on 4 vCPUs (AMD EPYC)."]}}